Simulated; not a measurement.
{"formula": "Mg3PtSn", "space_group": "C2/m", "property": "plasma frequency and Fermi velocity", "method": {"name": "r²SCAN", "program": "The DFT code and BoltzTraP2 26.3.1", "known_error": "In our tests on 28 metals, its plasma frequencies missed the measured ones by 13% in the median and were mostly too high, most of all in the magnets Fe and FeSn, at 1.7 and 2.6 times the measured."}, "notes": ["BoltzTraP2 interpolated the bands from 5969 irreducible k-points. The sums over the Fermi surface are at 300 K, without spin–orbit coupling. The plasma frequency is Drude's, unscreened. All electrons are taken to have one mean free path λ, which isn't calculated. Correlations that make electrons heavier are left out."], "structure": {"cell": {"a": 10.339, "b": 4.492, "c": 8.946, "beta": 90.99}, "sites": [["Mg", "4i", 0.1042, 0, 0.1363], ["Mg", "4i", 0.1167, 0, 0.6112], ["Mg", "4i", 0.3921, 0, 0.1342], ["Pt", "4i", 0.2414, 0, 0.8808], ["Sn", "4i", 0.3983, 0, 0.631]], "relaxed_in": "r²SCAN", "starting_structure": "a calculated one from the Alexandria database"}, "values": {"plasma_frequency_eV": 5.29, "rms_fermi_velocity_1e5_m_per_s": 8.28, "resistivity_times_mean_free_path_1e-16_ohm_m2": 15.5, "lowest_plasma_frequency_eV": 3.68, "highest_plasma_frequency_eV": 6.62, "resistivity_times_mean_free_path_along_best_axis_1e-16_ohm_m2": 10.7, "resistivity_times_mean_free_path_along_worst_axis_1e-16_ohm_m2": 29.1}, "ground_state": {"method": "r²SCAN", "program": "dft", "energy_above_hull_meV_per_atom": 81, "magnetic_order": "none"}, "notes_on_the_results": {"notes": ["The plasma frequency is 6.62 eV at 15° from [10−1], 5.15 along b and 3.68 at 7° from [101], with a root mean square of 5.29. On their own k-mesh, these sums have 0.32 states per eV and atom at the Fermi level.", "The resistivity times λ is 10.7 × 10⁻¹⁶ Ω m² at 14° from [10−1], 15.2 along b and 29.1 at 6° from [101], with a harmonic mean of 15.5."]}, "run_times": {"this_property": ["r²SCAN single point with band energies, 13 runs (10 atoms, 240 k-points): from 13 s (bands at 124 k-points) to 44 s (bands at 1,492 k-points) on 16 vCPUs (AMD EPYC), summing to 5.2 min.", "BoltzTraP2, band interpolation and Boltzmann transport, 4 runs (10 atoms, 5 bands): from 6 s (124 irreducible k-points) to 25 s (2,100 irreducible k-points) on 4 vCPUs (AMD EPYC), summing to 47 s.", "BoltzTraP2, band interpolation and Boltzmann transport (10 atoms, 5 bands, 5,969 irreducible k-points): 2.1 min on 32 vCPUs (AMD EPYC).", "Together these used 2.6 vCPU-hours."]}}